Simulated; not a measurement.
{"formula": "ZnMn2GeO6", "space_group": "R3", "property": "orbital make-up of the electronic states", "method": {"name": "r²SCAN+U (U = 1.7 eV on Mn), with Löwdin's projections of the states", "program": "our DFT code", "known_error": "In our tests on eleven compounds of Cr to Ni, VASP's U, which acts on other orbitals than our DFT code's, gave the d states 1 to 9 points more of the valence edge, in one made the lowest empty state another band's, and moved the d states' centre up by up to 0.4 eV and the anion's p down by up to 0.6 in the five where those were compared, while another choice of orbitals often changes a share by 10 to 60% of itself."}, "notes": ["Our DFT code projects the states on free atoms' orbitals, made orthogonal by Löwdin's method, and our own script averages over energy, so counts and shares are approximate.", "A shell's centre is the mean energy of the middle 80% of its filled states, over all its element's atoms, and its marks are the means around their 10% and 90% points. Its count includes its share of the bonds, so a formally empty shell has one too.", "What a shell has below the lowest energy that is counted, as in the 2s bands of N, O and F, is left out, so its count can be short.", "In our tests against measurement (in arXiv:1505.05245 and arXiv:2007.11150), r²SCAN put the d states of Zn and Cd 1.6 to 3.2 eV too high.", "Energies are from the valence-band top, and states are counted down to −12 eV, or −17 for Zn 3d and Ge 4s. A shell may have gaps between its marks, so its centre is a mean and needn't be a level. Weight in a distant band can pull a mark far out, and the centre too.", "The U lowers the filled states of the shell that it acts on and raises the empty ones, so these figures depend on its size.", "The shares of the highest filled and the lowest empty state are means over any states that are degenerate with them. Those within 0.3 eV can differ, since a flatter band nearby can outweigh that state.", "The rest of the states lies in shells that aren't named, such as most elements' outer s, or in no orbital, as between the atoms. Most metals' empty p shells aren't projected on, so their neighbours' counts and shares take in part of that weight.", "The remaining notes are on the crystal's structure and ground state.", "In our tests on oxides, the gap in r²SCAN with a U missed measured ones by 0.5 eV on average, and was about as often too wide as too narrow.", "r²SCAN+U can choose the wrong magnetic order, or give one to a crystal that really has none."], "values": {"filled_shells": {"Zn 3d": {"electrons_per_atom": 9.9, "centre_eV": -5.79, "lower_mark_eV": -6.8, "upper_mark_eV": -3.8}, "Mn 3d": {"electrons_per_atom": 5.0, "centre_eV": -3.83, "lower_mark_eV": -6.7, "upper_mark_eV": -1.1}, "Ge 4s": {"electrons_per_atom": 0.6, "centre_eV": -8.75, "lower_mark_eV": -9.4, "upper_mark_eV": -5.1}, "Ge 4p": {"electrons_per_atom": 0.9, "centre_eV": -5.99, "lower_mark_eV": -7.4, "upper_mark_eV": -3.3}, "O 2p": {"electrons_per_atom": 5.1, "centre_eV": -4.18, "lower_mark_eV": -7.2, "upper_mark_eV": -1.9}}, "shares_within_0.3_eV_of_the_valence_band_top_percent": {"Mn 3d": 48, "O 2p": 47, "the rest": 4}, "shares_within_0.3_eV_of_the_conduction_band_bottom_percent": {"Mn 3d": 49, "O 2p": 42, "Ge 4p": 1, "the rest": 7}, "shares_of_the_highest_filled_state_percent": {"O 2p": 49, "Mn 3d": 47, "the rest": 3}, "shares_of_the_lowest_empty_state_percent": {"Mn 3d": 50, "O 2p": 39, "Ge 4p": 2, "the rest": 9}, "other_spins_edge_below_the_valence_band_top_eV": 1.75, "other_spins_edge_above_the_conduction_band_bottom_eV": 1.03, "top_and_bottom_have_opposite_spins": false}, "structure": {"cell": {"a": 5.006, "c": 14.034}, "sites": [["Zn", "3a", 0, 0, 0], ["Mn", "3a", 0, 0, 0.2114], ["Mn", "3a", 0, 0, 0.7312], ["Ge", "3a", 0, 0, 0.5273], ["O", "9b", 0.0116, 0.3789, 0.7954], ["O", "9b", 0.043, 0.6917, 0.2806]], "relaxed_in": "r²SCAN+U (U = 1.7 eV on Mn)", "starting_structure": "a calculated one from the Alexandria database"}, "ground_state": {"method": "r²SCAN+U", "program": "our DFT code", "energy_above_hull_meV_per_atom": 43, "magnetic_order": "ferromagnetic"}, "notes_on_the_results": {"notes": ["The remaining notes are on the crystal's structure and ground state.", "The gap depends on the magnetic order: on the k-points of the final runs in r²SCAN+U, an order with opposed spins at +0.6 meV per Mn has a gap about 0.4 eV wider than the given order's."]}, "run_times": {"this_property": ["Our DFT code, r²SCAN+U single point with density of states (10 atoms, 6×6×6 k-mesh, 14×14×14 k-mesh for the density of states, spin-polarised): 57 s on 16 vCPUs (AMD EPYC)."]}}